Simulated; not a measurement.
{"formula": "K2PdBr4Cl2", "space_group": "C2/m", "property": "band gap under pressure", "method": {"name": "r²SCAN+rVV10, from cells of slightly less and more volume with the shape and atoms relaxed, at 0 K", "program": "dft", "known_error": "In our tests of r²SCAN on nine mostly stiff crystals without moments, the gap's dE/d ln V was on average 1.0 eV from the measured one and its dE/dP 7 meV per GPa, though a soft crystal's error per GPa can be many times that."}, "caution": "Some of these results are doubtful; see the notes after them.", "structure": {"cell": {"a": 12.129, "b": 7.106, "c": 7.294, "beta": 127.44}, "sites": [["K", "4i", 0.2482, 0, 0.7703], ["Pd", "2a", 0, 0, 0], ["Br", "8j", 0.0253, 0.2451, 0.2654], ["Cl", "4i", 0.2395, 0, 0.1966]], "relaxed_in": "r²SCAN+rVV10", "starting_structure": "a calculated one, made by putting other elements into a structure from the Materials Project or the Crystallography Open Database and relaxing it with the learned potential PET-OMat"}, "values": {"gap_slope_with_pressure_meV_per_GPa": -43.1, "gap_slope_with_log_volume_eV": 0.85, "least_direct_gap_slope_with_log_volume_eV": 1.1, "hydrostatic_bulk_modulus_GPa": 19.8}, "ground_state": {"method": "r²SCAN+rVV10", "program": "dft", "energy_above_hull_meV_per_atom": 3, "band_gap_eV": 0.72, "magnetic_order": "none"}, "notes_on_the_results": {"notes": ["With 2% less and more volume (steps of 0.02 in ln V), and the shape and atoms relaxed, the pressure changes by +0.42 and −0.37 GPa, which is a bulk modulus of 19.8 GPa. Each 1% of volume changes a by 0.36%, b by 0.29% and c by 0.22%, and the angles too.", "The r²SCAN+rVV10 gap changes by −16 meV when squeezed and by +18 meV when stretched, so dE/d ln V is 0.85 eV and dE/dP is −43.1 meV per GPa.", "The least direct gap changes by −21 meV when squeezed and by +23 meV when stretched, so its dE/d ln V is 1.10 eV and its dE/dP is −55.3 meV per GPa.", "Its elastic constants didn't settle whether the structure is mechanically stable, and these results are for it with its symmetry kept.", "A slope of under 1 eV in the volume is within the method's error, so even its sign is unsure.", "The remaining notes are on the crystal's structure and ground state.", "In our tests on compounds of Rh, Ir, Pd, Pt or Au with oxygen or a halogen, so narrow a gap in r²SCAN+rVV10 was typically 45 to 65% narrower than HSE06's, which may itself be too wide."]}, "run_times": {"this_property": ["r²SCAN+rVV10 relaxation in a fixed cell, 7 runs (9 atoms, 144 k-points): from 10 s (1 step) to 18 s (3 steps) on 16 vCPUs (Intel Xeon), summing to 1.7 min.", "r²SCAN+rVV10 single point with band energies, 2 runs (9 atoms, 105 k-points, bands at 50 k-points): 16 to 17 s each on 16 vCPUs (Intel Xeon).", "r²SCAN+rVV10 single point with band energies (9 atoms, 105 k-points, bands at 24 k-points): 17 s on 4 vCPUs (Intel Xeon).", "Together these used 37 vCPU-minutes."]}}